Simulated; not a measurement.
{"film": "amorphous InGaZnO₄ (cooled at 270 K/ps)", "defect": "two H in an oxygen vacancy", "series": "Pairs of H in oxygen vacancies in amorphous InGaZnO₄ (cooled at 270 K/ps), from site to site", "method": "Plane-wave PAW DFT in our DFT code, at the one k-point (¼, ¼, ¼) and at the film's own fixed lattice. r²SCAN found the structures, with the middle of a smooth cutoff at 330 eV in the searches and then at 540 eV. HSE06, DD-PBE0 and HISS are single points at those structures, at 510 eV. DD-PBE0 has 1/ε∞ = 0.279 of exact exchange, by the film's calculated ε∞, and HISS is a double range-separated hybrid. An even number of electrons was relaxed without spin, and then tested for a lower magnetic state in r²SCAN, but in the hybrids only at saddles with a narrow gap. \"HSE06, relaxed\" is no single point, but has each structure converged again in HSE06. At each charge DFT relaxed starting structures about the site, and for a full shell that stayed there a learned potential proposed more. The lowest form at the site was taken, which needn't be the lowest in the cell. Where hops were searched, it then settled, step by step, into any lower minimum that it reaches with its electrons kept, either over less than 0.2 eV or, if that minimum is no hop away, by a way no higher than its lowest hop. Values are for the settled form unless they say otherwise. At charge 0 only forms with both H on metals were searched, and others may lie lower. At +2, which was searched less widely, the pair is H₂, or one H on metal with a hydroxyl near it. A formation energy has the Fermi level at the conduction edge, counts O from ½O₂ and H from ½H₂ at rest, and has Kumagai and Oba's correction for a charge's images. A level (q/q′) is the Fermi level at which those charges tie. Levels are counted from the same method's conduction edge in the perfect cell, with its atoms at rest, so a negative one is in the gap and a positive one in the band. That edge is at Γ, from a 2×2×2 mesh. Electrons that spread over more than a quarter of the atoms are the band's, and give no value. Atoms' shares and charges, lengths and harmonic wavenumbers are r²SCAN's. A free energy adds the ideal gas and three modes for each atom that comes or goes, and no other change in the film's vibrations or edges. To see whether the glass itself had relaxed, each full shell's form was undone, with any missing O put back in the best of up to 25 holes. A form one hop away wasn't, and may include such a gain. It's the end of one of the lowest few hops, and others may end lower. In, Ga and Zn count as bonded to O within 2.65, 2.35 and 2.5 Å, and to H within 2.45, 2.2 and 2.25. A bond to O is broken or made if it passes that by 0.15 Å on both sides. Coordinates are in Å from the O, the vacant site, the H or the middle of two H.", "film's_making": "The film is modelled by 8 cubic, periodic and stoichiometric cells of 168 atoms, with no surface and no hydrogen of their own. A learned potential cooled each from a melt, at 270 K/ps from 1,900 to 700 K, at no pressure. r²SCAN relaxed the cells to zero pressure, though a cube keeps a shear stress of about 1 GPa, and aged them: it put a vacancy (neutral, and +2) or a proton at each O, or a hydride beside each metal atom, relaxed, undid that and relaxed again, and kept any form that was over 0.04 eV lower with no O–O or metal–metal bond. A wider search can still find lower ones. A sputtered or ALD film isn't made so, and its structure may differ.", "known_errors": "At 34 sites r²SCAN's search was repeated with twice the effort and another seed. Of their 60 forms, 49 kept their energy within 0.05 eV. Seven came out lower, by up to 0.4 eV (about 30% of r²SCAN's gap), and four higher, by up to 0.75. Forms in five compositions were relaxed again in cells eight times as large, in r²SCAN at the lower cutoff and with no new search. Some bare vacancies then gave their electrons to the band, and fell by 0.4 to 1.5 eV (30% of r²SCAN's gap or more), so the small cell can hold forms that a film wouldn't. They were all three neutral ones whose filled level lay within 0.3 eV of the conduction edge, three of 13 from there to 0.7, and seven of nine at +1 within 0.6, but none of 13 deeper forms. With electrons kept at the defect, 39 levels moved by 0.05 eV (root mean square; 4% of that gap), and 81 formation energies by 0.06, but 20 others, in which more than five atoms move over 0.5 Å, by 0.18 (15%). At the same structures, 16 r²SCAN levels differed in VASP by 0.04 eV, and 40 formation energies by 0.07 (root mean squares; 3 and 5% of the gap). From each method's conduction edge, 29 levels lay on average 0.57 eV higher in r²SCAN than in the RPA with G₀W₀'s edge, and 0.40 higher in HSE06 (19 and 14% of G₀W₀'s gap). DD-PBE0's and HISS's differed from the RPA's by 2 and 5% of it (root mean squares), though their gaps are 17% wider.", "lab_check": "We found no measured thermodynamic level or formation energy of this defect in an amorphous film, so those and their trends with composition are unchecked. HSE06's gap of amorphous InGaZnO₄ is 21% under measured ones, and DD-PBE0's and HISS's are 8 to 9% over.", "cell": {"atoms": "In24 Ga24 Zn24 O96", "side_Å": 12.91, "film's_density_g/cm³": 5.75}, "site": "cell 5, site 122 (Ga2Zn), an O that was chosen at random, apart from its cell's others, but its defect then led to a lower form of the cell, in which it needn't be a typical one", "that_O_in_the_perfect_film": {"its_metals_(and_how_many_O_each_has)": "Ga at 1.84 Å (4 O), Ga at 1.95 Å (5 O), Zn at 1.99 Å (4 O)", "Bader_charge_e": -1.34, "electron's_potential_energy_over_the_mean_at_O_eV": -0.13}, "cell's_gap_eV": {"r²SCAN": 1.23, "HSE06": 2.38, "DD-PBE0": 3.36, "HISS": 3.26, "HSE06, relaxed": 2.47}, "calculated_static_permittivity_in_the_correction": 12.3, "charges": [{"charge": "+2", "starting_structures": "31, of which 1 went to another place or bonding", "hydrogen_is": "one H on metal and a hydroxyl", "hydrogen": [{"nearest_O_Å": 2.687, "its_metals": "Ga at 1.64 Å (3 O), Zn at 1.77 Å (3 O)", "other_H_Å": 4.779}, {"nearest_O_Å": 0.99, "next_O_Å": 1.85, "between_those_O_Å": 2.81, "nearest_O's_metals": "Zn at 1.96 Å (4 O), Zn at 1.99 Å (4 O), Zn at 2.16 Å (5 O)", "other_H_Å": 4.779}], "from_the_chosen_site_Å": 2.05, "film's_change": {"furthest_move": "Ga by 1.11 Å", "move_over_0.5_Å": "1 Ga and 6 O", "bonds_broken": "3 In–O, 1 Ga–O and 2 Zn–O", "bonds_made": "3 In–O and 3 Ga–O"}, "H's_wavenumbers_cm⁻¹": [3257, 1665, 1094, 1000, 936, 643], "of_which_the_images'_correction_in_r²SCAN_eV": 0.41, "to_add_for_a_free_energy_eV": {"note": "Those two gases can't be in equilibrium together. In H₂, water sets a far lower potential for O, which wasn't calculated."}}, {"charge": "+1", "starting_structures": "2, of which 1 trapped their charge elsewhere in the film and 1 gave electrons to the conduction band", "no_form": "r²SCAN found none here, and the hybrids weren't tried."}, {"charge": "0", "starting_structures": "39", "hydrogen_is": "two H on metals", "hydrogen": [{"nearest_O_Å": 2.625, "its_metals": "Ga at 1.61 Å (3 O), Zn at 2.02 Å (3 O)", "other_H_Å": 2.643, "Bader_charge_e": -0.45}, {"nearest_O_Å": 2.714, "its_metals": "Ga at 1.63 Å (3 O), Zn at 1.88 Å (3 O)", "other_H_Å": 2.643, "Bader_charge_e": -0.45}], "from_the_chosen_site_Å": 1.45, "film's_change": {"furthest_move": "In by 1.07 Å", "move_over_0.5_Å": "1 In and 3 O", "bonds_broken": "1 In–O and 3 Ga–O", "bonds_made": "1 In–O and 2 Ga–O"}, "H's_wavenumbers_cm⁻¹": [1678, 1625, 864, 735, 729, 624], "to_add_for_a_free_energy_eV": {"for its H, against 0.05 bar of H₂": {"100 °C": 0.62}, "note": "Those two gases can't be in equilibrium together. In H₂, water sets a far lower potential for O, which wasn't calculated."}}], "repeats": [{"method": "Exact exchange with RPA correlation in our DFT code, on r²SCAN's orbitals, with a screening cutoff of 200 eV and at the same k-point and structures. The program warns of so coarse a mesh, but in one InGaZnO₄ cell a 2×2×2 one moved a level and two barriers by under 0.01 eV (about 1% of a barrier). The gap and the edge are G₀W₀'s, on r²SCAN, with a 2×2×2 mesh and a screening cutoff of 100 eV, and the images' correction is r²SCAN's.", "cell's_gap_eV": 2.91}], "note_on_the_runs": "A run of rough relaxations has up to four, with the time of all and the steps of the longest.", "run_times": ["rough r²SCAN relaxations of a search, in our DFT code, 128 runs (168 to 169 atoms): 52 to 767 s each on 8 vCPUs (AMD EPYC, Intel Xeon).", "relaxations with a learned potential, and not DFT, 8 runs (169 atoms): 3 to 7 s each on one shared H100.", "r²SCAN relaxation and single point, in our DFT code, 8 runs (168 to 169 atoms): 190 to 297 s each on 8 vCPUs (AMD EPYC, Intel Xeon).", "single points in HSE06, DD-PBE0, HISS, with the search for lower states, in our DFT code (169 atoms): 42 s on one H100.", "HSE06 relaxation and single point, in our DFT code, 3 runs (168 to 169 atoms): 25 to 28 s each on one H200.", "r²SCAN force constants by finite differences, in our DFT code, 3 runs (168 to 169 atoms): 202 to 658 s each on 8 vCPUs (AMD EPYC).", "single points in HSE06, DD-PBE0, HISS, with the search for lower states, in our DFT code, 2 runs (168 to 169 atoms): 51 to 56 s each on one H200.", "the molecule O₂ in each method, in our DFT code (2 atoms): 69 s on one H200.", "the molecule H₂ in each method, in our DFT code (2 atoms): 52 s on one H200.", "single point with r²SCAN, then GW, in our DFT code (168 atoms): 43 s on one H200.", "single point with r²SCAN, then the RPA, in our DFT code, 2 runs (169 atoms): 87 to 89 s each on one H200.", "single points in r²SCAN, HSE06, DD-PBE0, HISS, with the search for lower states, in our DFT code (168 atoms): 116 s on one H200.", "single points in HSE06, with the search for lower states, in our DFT code (168 atoms): 34 s on one H200."]}